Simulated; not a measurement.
{"material": "PdCoO₂ on ZnO(000-1)", "family": "contacts to zinc oxide and gallium oxide", "design": {"semiconductor": "ZnO", "face": "(000-1)", "contact": "PdCoO2"}, "name": "PdCoO₂ on ZnO(000-1)", "semiconductor": "ZnO", "semiconductor_face": "(000-1)", "contact": "PdCoO2", "contact_structure": "delafossite", "contact_space_group": "R-3m", "spin": "none, so any magnetic order is left out", "terminating_element": null, "segregated_element": null, "method": "Periodic cells of alternating semiconductor and contact, each with two interfaces and its own orientation of the contact, which takes the strain. The learned potential PET-MAD chose each cell's endings and arrangement. Our DFT code then relaxed all but the semiconductor's middle in r²SCAN (PAW, 480 eV). A barrier joins r²SCAN's Fermi level to the bulk's HSE06 band edges through the electrostatic potential in that middle, with spin–orbit coupling in the valence edge. It is the named face's, and the interface energy is the mean of that face's and the opposite one's. The interface energy is against the bulk semiconductor and the strained contact, whose strain energy is the learned potential's, at the chemical potentials given, and against the pure element for any added atoms. A relaxation has settled once its forces are under 0.12 eV/Å and the next step promises under 0.03 eV, or once they are under 0.35 eV/Å and two steps have gained under 0.03 eV.", "check_against_measurements": {"summary": "This method failed its comparison with measurements on such contacts. Against published electron barriers of 28 contacts on ZnO and β-Ga₂O₃, it was 0.57 eV off (root mean square), and 0.28 eV too low on average. The difference between two contacts was 0.75 eV off, which is worse than the 0.25 eV of predicting none, as it makes barriers vary with the metal far more than measured ones do. Compounds and interface energies are unchecked. That comparison came before the search was made to favour stoichiometric faces, and a rerun of most of its cases was still worse than predicting none. The calculated gaps of ZnO and β-Ga₂O₃ are only 2.50 and 4.19 eV, against a measured 3.35 (as quoted in Allen's thesis, University of Canterbury, 2008) and 4.88 (as quoted by Mock et al., Physical Review B 96, 245205, 2017), so hole barriers are probably too low. So these values are this method's, and aren't known to be a real contact's.", "properties": {}}, "notes": ["a negative interface energy may mean that the two crystals gain by reacting, or may come from a free chemical potential's being put in the middle of its range. The barrier is that of the arrangements found, and another search could give a different one", "on this polar face the barrier is rough, as the potential's slope in the semiconductor's middle is followed in a straight line to the face", "every interface is clean and at 0 K; the search lets the outer 3 to 4 Å of each crystal mix, which for a reactive metal can take up most or all of the contact, as that may be only 11 Å thick", "the search is short and can miss the lowest arrangement, and the barriers have no image lowering or band bending", "the k-mesh is shifted to leave out the zone's centre, so states at a band's very edge aren't sampled; a negative barrier means that the Fermi level lies in the band, and its size is rough", "VASP supplied the band edges' small steps from the k-mesh to the true extrema, and the spin–orbit shift", "the search could add or remove outer atoms, so the element that meets the contact needn't be the one that usually ends this face"], "caution": "Some of these results are doubtful; see the notes after them.", "electron_barrier_eV": 1.79, "hole_barrier_eV": 0.71, "hse06_band_gap_eV": 2.5, "interface_energy_J_per_m2": -0.1, "values_are": "means over the cells", "cells_without_a_result": 0, "barrier_standard_error_eV": 0.19, "barrier_standard_error_is": "from the 0.27 eV by which such a contact's cells usually scatter", "chemical_potentials_against_the_elements_eV": {"Zn": -2.55, "O": -0.72, "Pd": -1.44, "Co": -1.44}, "cells": [{"contact_face": "(0001)", "contact_strains_percent": [-0.7, -0.7], "area_angstrom2": 27.3, "formula": "Co12O48Pd8Zn25", "electron_barrier_eV": 1.79, "hole_barrier_eV": 0.71, "interface_energy_J_per_m2": -0.22, "rough_electron_barrier_at_the_opposite_face_eV": 1.33, "k_mesh": [6, 6, 1], "largest_force_eV_per_angstrom": 0.04, "relaxation_settled": true, "thickest_mixed_layer_angstrom": 0.0, "contact_atoms": 44, "contact_atoms_over_3.6_angstrom_from_the_semiconductors": 28, "structure_from_the_learned_potential": {"lattice_angstrom": [[4.858, 2.805, 0.0], [-4.858, 2.805, 0.0], [0.001, 0.898, 37.767]], "species": ["O", "O", "O", "O", "Co", "Co", "Co", "Co", "O", "O", "O", "O", "Zn", "Zn", "Zn", "O", "O", "O", "Zn", "Zn", "Zn", "O", "O", "O", "Zn", "Zn", "Zn", "O", "O", "O", "Zn", "Zn", "Zn", "O", "O", "O", "Zn", "Zn", "Zn", "O", "O", "O", "Zn", "Zn", "Zn", "O", "O", "O", "Zn", "Zn", "Zn", "O", "O", "O", "Zn", "Zn", "Zn", "O", "O", "O", "Zn", "O", "O", "O", "O", "Co", "Co", "Co", "Co", "O", "O", "O", "O", "Pd", "Pd", "Pd", "Pd", "O", "O", "O", "O", "Co", "Co", "Co", "Co", "O", "O", "O", "O", "Pd", "Pd", "Pd", "Pd"], "cartesian_positions_angstrom": [[-0.002, 1.885, -14.598], [-0.003, 4.699, -14.598], [2.421, 3.283, -14.598], [-2.424, 3.284, -14.598], [-0.823, 0.485, -13.637], [1.622, 1.875, -13.637], [-0.805, 3.297, -13.637], [-3.241, 1.886, -13.636], [0.769, 0.453, -12.664], [0.857, 3.269, -12.664], [-1.627, 1.938, -12.665], [3.238, 1.886, -12.653], [-4.842, 2.824, -10.778], [1.608, 2.831, -10.777], [-1.621, 2.802, -10.777], [-0.028, 3.768, -10.113], [3.243, 3.723, -10.112], [1.647, 0.967, -10.115], [3.241, 3.741, -8.145], [-0.005, 3.752, -8.146], [1.627, 0.948, -8.146], [0.008, 0.012, -7.511], [1.616, 2.818, -7.511], [-1.618, 2.808, -7.511], [-1.62, 2.807, -5.536], [0.001, 0.004, -5.536], [1.618, 2.809, -5.536], [1.62, 0.94, -4.909], [-1.619, 0.938, -4.909], [-0.001, 3.745, -4.909], [1.619, 0.935, -2.929], [-1.619, 0.935, -2.929], [0.0, 3.74, -2.929], [-1.619, 2.805, -2.296], [0.0, 0.0, -2.296], [1.619, 2.805, -2.296], [-1.619, 2.805, -0.316], [0.0, 0.0, -0.316], [1.619, 2.805, -0.316], [1.619, 0.935, 0.316], [-1.619, 0.935, 0.316], [0.0, 3.74, 0.316], [1.619, 0.935, 2.296], [-1.619, 0.935, 2.296], [0.0, 3.74, 2.296], [-1.619, 2.805, 2.929], [0.0, 0.0, 2.929], [1.619, 2.805, 2.929], [-1.623, 2.799, 4.944], [-0.004, -0.006, 4.951], [1.615, 2.799, 4.918], [1.618, 0.945, 5.49], [-1.637, 0.924, 5.491], [0.008, 3.725, 5.492], [-3.242, 3.669, 7.528], [-0.058, 3.758, 7.531], [-1.574, 0.956, 7.529], [-0.006, 5.601, 7.934], [-1.625, 2.795, 7.962], [1.614, 2.795, 8.123], [1.622, 2.786, 9.959], [0.844, 1.44, 11.316], [0.842, 4.13, 11.314], [3.172, 2.786, 11.315], [-1.62, 2.785, 11.406], [0.0, 5.59, 12.234], [-0.008, 2.785, 12.321], [2.433, 4.195, 12.322], [-2.423, 4.18, 12.322], [-0.793, 4.212, 13.261], [-3.266, 2.787, 13.26], [-0.794, 1.36, 13.26], [1.621, 2.786, 13.296], [-0.804, 1.374, 15.249], [-3.247, 2.784, 15.249], [1.62, 2.784, 15.266], [-0.804, 4.195, 15.249], [-0.811, 1.383, 17.252], [-3.238, 2.784, 17.253], [1.619, 2.784, 17.262], [-0.811, 4.185, 17.253], [0.808, 1.382, 18.219], [-1.62, 2.784, 18.217], [3.238, 2.784, 18.219], [0.808, 4.187, 18.219], [-2.428, 4.188, 19.183], [0.0, 2.786, 19.183], [0.001, 5.591, 19.183], [2.43, 4.188, 19.183], [2.426, 4.184, 21.181], [0.0, 5.592, 21.181], [0.0, 2.783, 21.182], [-2.425, 4.183, 21.181]]}, "structure_relaxed_in_r2scan": {"lattice_angstrom": [[4.858, 2.805, 0.0], [-4.858, 2.805, 0.0], [-0.002, 0.898, 37.801]], "species": ["O", "O", "O", "O", "Co", "Co", "Co", "Co", "O", "O", "O", "O", "Zn", "Zn", "Zn", "O", "O", "O", "Zn", "Zn", "Zn", "O", "O", "O", "Zn", "Zn", "Zn", "O", "O", "O", "Zn", "Zn", "Zn", "O", "O", "O", "Zn", "Zn", "Zn", "O", "O", "O", "Zn", "Zn", "Zn", "O", "O", "O", "Zn", "Zn", "Zn", "O", "O", "O", "Zn", "Zn", "Zn", "O", "O", "O", "Zn", "O", "O", "O", "O", "Co", "Co", "Co", "Co", "O", "O", "O", "O", "Pd", "Pd", "Pd", "Pd", "O", "O", "O", "O", "Co", "Co", "Co", "Co", "O", "O", "O", "O", "Pd", "Pd", "Pd", "Pd"], "cartesian_positions_angstrom": [[-0.001, 1.885, -14.614], [-0.002, 4.694, -14.614], [2.424, 3.284, -14.614], [-2.426, 3.286, -14.613], [-0.819, 0.483, -13.649], [1.622, 1.877, -13.648], [-0.806, 3.295, -13.648], [-3.24, 1.885, -13.647], [0.771, 0.455, -12.667], [0.85, 3.268, -12.667], [-1.625, 1.93, -12.667], [3.238, 1.885, -12.658], [-4.84, 2.821, -10.762], [1.607, 2.828, -10.763], [-1.623, 2.798, -10.762], [-0.028, 3.765, -10.111], [3.241, 3.72, -10.111], [1.646, 0.964, -10.111], [3.24, 3.739, -8.138], [-0.007, 3.752, -8.138], [1.627, 0.948, -8.138], [0.007, 0.011, -7.509], [1.614, 2.816, -7.509], [-1.619, 2.806, -7.509], [-1.619, 2.807, -5.533], [0.002, 0.005, -5.533], [1.618, 2.81, -5.533], [1.621, 0.94, -4.905], [-1.619, 0.938, -4.905], [-0.001, 3.744, -4.906], [1.619, 0.935, -2.929], [-1.619, 0.935, -2.929], [0.0, 3.74, -2.929], [-1.619, 2.805, -2.296], [0.0, 0.0, -2.296], [1.619, 2.805, -2.296], [-1.619, 2.805, -0.316], [0.0, 0.0, -0.316], [1.619, 2.805, -0.316], [1.619, 0.935, 0.316], [-1.619, 0.935, 0.316], [0.0, 3.74, 0.316], [1.619, 0.935, 2.296], [-1.619, 0.935, 2.296], [0.0, 3.74, 2.296], [-1.619, 2.805, 2.929], [0.0, 0.0, 2.929], [1.619, 2.805, 2.929], [-1.621, 2.8, 4.925], [-0.002, -0.005, 4.926], [1.617, 2.8, 4.904], [1.618, 0.943, 5.499], [-1.633, 0.924, 5.5], [0.009, 3.728, 5.501], [-3.244, 3.674, 7.521], [-0.052, 3.762, 7.524], [-1.573, 0.955, 7.522], [-0.004, 5.602, 7.963], [-1.623, 2.797, 7.961], [1.616, 2.796, 8.107], [1.621, 2.785, 9.965], [0.843, 1.437, 11.304], [0.842, 4.134, 11.305], [3.178, 2.786, 11.304], [-1.618, 2.785, 11.404], [0.001, 5.59, 12.237], [-0.004, 2.785, 12.319], [2.433, 4.193, 12.318], [-2.425, 4.183, 12.318], [-0.795, 4.211, 13.258], [-3.264, 2.785, 13.258], [-0.795, 1.359, 13.258], [1.621, 2.785, 13.292], [-0.805, 1.374, 15.25], [-3.248, 2.785, 15.25], [1.619, 2.785, 15.267], [-0.805, 4.195, 15.25], [-0.811, 1.382, 17.257], [-3.238, 2.784, 17.256], [1.619, 2.784, 17.264], [-0.81, 4.186, 17.256], [0.809, 1.381, 18.226], [-1.62, 2.784, 18.224], [3.239, 2.784, 18.226], [0.81, 4.186, 18.226], [-2.429, 4.186, 19.193], [-0.001, 2.784, 19.193], [-0.0, 5.588, 19.192], [2.429, 4.187, 19.193], [2.426, 4.185, 21.199], [-0.002, 5.591, 21.198], [-0.002, 2.784, 21.2], [-2.428, 4.185, 21.199]]}}, {"contact_face": "(0001)", "contact_strains_percent": [1.1, 1.1], "area_angstrom2": 63.6, "formula": "Co28O117Pd18Zn63", "electron_barrier_eV": 1.79, "hole_barrier_eV": 0.71, "interface_energy_J_per_m2": 0.03, "rough_electron_barrier_at_the_opposite_face_eV": 1.27, "k_mesh": [4, 4, 1], "largest_force_eV_per_angstrom": 0.078, "relaxation_settled": true, "thickest_mixed_layer_angstrom": 0.0, "contact_atoms": 100, "contact_atoms_over_3.6_angstrom_from_the_semiconductors": 69, "structure_from_the_learned_potential": {"lattice_angstrom": [[6.478, 5.61, 0.0], [-8.097, 2.805, 0.0], [-0.552, -1.591, 39.362]], "species": ["O", "O", "O", "O", "O", "O", "O", "O", "O", "Co", "Co", "Co", "Co", "Co", "Co", "Co", "Co", "Co", "O", "O", "O", "O", "O", "O", "O", "O", "O", "Zn", "Zn", "Zn", "Zn", "Zn", "Zn", "Zn", "O", "O", "O", "O", "O", "O", "O", "Zn", "Zn", "Zn", "Zn", "Zn", "Zn", "Zn", "O", "O", "O", "O", "O", "O", "O", "Zn", "Zn", "Zn", "Zn", "Zn", "Zn", "Zn", "O", "O", "O", "O", "O", "O", "O", "Zn", "Zn", "Zn", "Zn", "Zn", "Zn", "Zn", "O", "O", "O", "O", "O", "O", "O", "Zn", "Zn", "Zn", "Zn", "Zn", "Zn", "Zn", "O", "O", "O", "O", "O", "O", "O", "Zn", "Zn", "Zn", "Zn", "Zn", "Zn", "Zn", "O", "O", "O", "O", "O", "O", "O", "Zn", "Zn", "Zn", "Zn", "Zn", "Zn", "Zn", "O", "O", "O", "O", "O", "O", "O", "Zn", "Zn", "Zn", "O", "O", "O", "Zn", "Zn", "Zn", "O", "O", "O", "O", "Zn", "Zn", "Zn", "Zn", "O", "O", "O", "Zn", "O", "O", "O", "O", "Zn", "Zn", "Zn", "Co", "O", "O", "O", "O", "O", "O", "O", "O", "O", "Co", "Co", "Co", "Co", "Co", "Co", "Co", "Co", "Co", "O", "O", "O", "O", "O", "O", "O", "O", "O", "Pd", "Pd", "Pd", "Pd", "Pd", "Pd", "Pd", "Pd", "Pd", "O", "O", "O", "O", "O", "O", "O", "O", "O", "Co", "Co", "Co", "Co", "Co", "Co", "Co", "Co", "Co", "O", "O", "O", "O", "O", "O", "O", "O", "O", "Pd", "Pd", "Pd", "Pd", "Pd", "Pd", "Pd", "Pd", "Pd"], "cartesian_positions_angstrom": [[-3.805, 2.199, -14.568], [-4.307, 5.022, -14.57], [-1.612, 4.044, -14.57], [0.534, 5.939, -14.551], [3.241, 5.005, -14.551], [1.077, 3.126, -14.553], [-2.138, 6.874, -14.551], [-6.494, 3.15, -14.552], [-1.092, 1.24, -14.551], [-2.183, 2.498, -13.636], [-4.86, 3.466, -13.636], [-2.682, 5.301, -13.637], [2.701, 3.452, -13.616], [2.146, 6.248, -13.614], [0.003, 4.37, -13.616], [4.86, 5.298, -13.605], [0.521, 1.578, -13.606], [-0.532, 7.194, -13.605], [-3.241, 3.756, -12.72], [-8.097, 2.821, -12.662], [1.618, 4.69, -12.65], [-0.594, 2.811, -12.656], [-3.745, 6.52, -12.655], [-5.381, 1.937, -12.654], [3.738, 6.513, -12.65], [2.136, 1.945, -12.652], [-1.018, 5.614, -12.65], [3.25, 5.655, -10.798], [1.646, 2.792, -10.798], [-0.03, 5.615, -10.799], [-3.281, 5.647, -10.782], [-1.572, 2.844, -10.781], [-4.852, 2.767, -10.781], [-8.095, 2.818, -10.683], [-3.235, 3.752, -10.126], [3.211, 3.792, -10.123], [0.053, 3.758, -10.123], [1.603, 6.512, -10.122], [-6.45, 3.721, -10.099], [-1.603, 0.984, -10.099], [-1.656, 6.551, -10.1], [3.233, 3.757, -8.154], [0.016, 3.75, -8.154], [1.618, 6.54, -8.153], [-3.236, 3.748, -8.152], [-6.464, 3.741, -8.132], [-1.617, 0.954, -8.132], [-1.627, 6.546, -8.132], [-1.61, 2.828, -7.513], [-4.845, 2.8, -7.513], [-3.252, 5.616, -7.513], [0.003, 0.008, -7.509], [3.243, 5.623, -7.509], [-0.002, 5.617, -7.509], [1.626, 2.809, -7.509], [-4.854, 2.804, -5.537], [-3.243, 5.612, -5.537], [-1.617, 2.812, -5.537], [-0.001, 5.612, -5.534], [0.0, 0.003, -5.533], [1.621, 2.807, -5.535], [3.239, 5.614, -5.534], [-6.474, 3.742, -4.909], [3.239, 3.746, -4.907], [-3.238, 3.744, -4.908], [-1.622, 6.547, -4.909], [-1.618, 0.942, -4.909], [0.003, 3.744, -4.907], [1.619, 6.547, -4.907], [-6.478, 3.74, -2.929], [3.239, 3.74, -2.929], [-3.239, 3.74, -2.929], [-1.619, 6.545, -2.929], [-1.619, 0.935, -2.929], [0.0, 3.74, -2.929], [1.619, 6.545, -2.929], [-4.858, 2.805, -2.296], [-3.239, 5.61, -2.296], [-1.619, 2.805, -2.296], [0.0, 5.61, -2.296], [0.0, 0.0, -2.296], [1.619, 2.805, -2.296], [3.239, 5.61, -2.296], [-4.858, 2.805, -0.316], [-3.239, 5.61, -0.316], [-1.619, 2.805, -0.316], [0.0, 5.61, -0.316], [0.0, 0.0, -0.316], [1.619, 2.805, -0.316], [3.239, 5.61, -0.316], [-6.478, 3.74, 0.316], [3.239, 3.74, 0.316], [-3.239, 3.74, 0.316], [-1.619, 6.545, 0.316], [-1.619, 0.935, 0.316], [0.0, 3.74, 0.316], [1.619, 6.545, 0.316], [-6.478, 3.74, 2.296], [3.239, 3.74, 2.296], [-3.239, 3.74, 2.296], [-1.619, 6.545, 2.296], [-1.619, 0.935, 2.296], [0.0, 3.74, 2.296], [1.619, 6.545, 2.296], [-4.858, 2.805, 2.929], [-3.239, 5.61, 2.929], [-1.619, 2.805, 2.929], [0.0, 5.61, 2.929], [0.0, 0.0, 2.929], [1.619, 2.805, 2.929], [3.239, 5.61, 2.929], [-4.831, 2.814, 4.933], [-3.244, 5.571, 4.932], [-1.65, 2.817, 4.933], [-0.022, 5.623, 4.923], [-0.004, -0.005, 4.947], [1.61, 2.774, 4.922], [3.263, 5.612, 4.924], [-6.463, 3.717, 5.516], [3.231, 3.732, 5.461], [-3.241, 3.735, 5.607], [-1.647, 6.534, 5.518], [-1.614, 0.955, 5.52], [-0.003, 3.741, 5.461], [1.622, 6.538, 5.46], [0.001, 3.743, 7.446], [1.623, 6.525, 7.448], [3.221, 3.729, 7.447], [-3.34, 5.627, 8.16], [-1.553, 2.87, 8.159], [-4.836, 2.7, 8.162], [-1.734, 6.533, 7.547], [-6.424, 3.638, 7.547], [-1.571, 1.022, 7.55], [6.474, 5.601, 8.01], [3.266, 5.61, 7.963], [-0.028, 5.624, 7.963], [1.607, 2.765, 7.965], [-3.244, 3.731, 7.723], [-0.154, 5.709, 9.926], [3.403, 5.669, 9.927], [1.588, 2.606, 9.927], [-1.757, 6.541, 10.379], [-1.553, 1.034, 10.375], [-6.425, 3.609, 10.386], [-1.625, 8.402, 10.13], [-3.246, 3.728, 10.438], [2.946, 3.849, 10.617], [1.65, 6.226, 10.618], [0.24, 3.915, 10.619], [-4.79, 2.646, 10.321], [-3.408, 5.607, 10.316], [-1.536, 2.93, 10.317], [1.615, 4.662, 11.716], [-1.619, 4.032, 13.11], [-3.8, 2.163, 13.111], [-4.328, 4.986, 13.111], [-6.48, 3.096, 13.084], [-1.086, 1.244, 13.084], [-2.18, 6.841, 13.084], [1.141, 3.199, 13.061], [0.578, 5.799, 13.061], [3.109, 4.986, 13.061], [0.536, 1.533, 13.943], [-0.564, 7.156, 13.944], [4.857, 5.297, 13.944], [-2.169, 2.477, 13.98], [-2.706, 5.286, 13.98], [-4.87, 3.417, 13.98], [2.71, 3.41, 14.044], [-0.025, 4.335, 14.043], [2.143, 6.24, 14.044], [-1.629, 8.403, 14.895], [-3.768, 6.55, 14.946], [-1.089, 5.602, 14.947], [-0.542, 2.767, 14.946], [-5.95, 4.66, 14.948], [3.775, 6.531, 14.946], [1.045, 7.474, 14.945], [-3.248, 3.727, 14.947], [1.61, 4.662, 15.0], [4.316, 3.734, 16.924], [1.609, 4.659, 16.956], [2.147, 1.855, 16.924], [-1.089, 5.597, 16.924], [-0.546, 2.779, 16.923], [6.467, 5.595, 16.901], [-3.249, 3.725, 16.92], [3.77, 6.528, 16.923], [1.058, 7.466, 16.922], [4.305, 3.724, 18.929], [1.607, 4.658, 18.947], [2.148, 1.856, 18.929], [-1.091, 5.592, 18.929], [-0.55, 2.79, 18.928], [6.466, 5.592, 18.911], [-3.25, 3.725, 18.927], [3.765, 6.527, 18.927], [1.067, 7.461, 18.926], [-2.172, 6.84, 19.869], [3.227, 4.97, 19.878], [-4.331, 4.97, 19.873], [0.526, 5.905, 19.878], [1.066, 3.099, 19.88], [-6.491, 3.1, 19.867], [-1.632, 4.035, 19.873], [-1.092, 1.23, 19.867], [-3.792, 2.165, 19.869], [-0.554, 7.156, 20.816], [4.85, 5.284, 20.817], [-2.71, 5.283, 20.818], [2.148, 6.22, 20.817], [2.688, 3.411, 20.823], [-4.871, 3.412, 20.812], [-0.014, 4.347, 20.823], [0.527, 1.539, 20.816], [-2.17, 2.476, 20.812], [2.689, 3.412, 22.822], [-0.015, 4.345, 22.822], [0.528, 1.536, 22.818], [-2.7, 5.283, 22.819], [-2.167, 2.464, 22.808], [4.844, 5.27, 22.818], [-4.864, 3.419, 22.807], [2.136, 6.218, 22.81], [-0.56, 7.159, 22.818]]}, "structure_relaxed_in_r2scan": {"lattice_angstrom": [[6.478, 5.61, 0.0], [-8.097, 2.805, 0.0], [-0.549, -1.592, 39.387]], "species": ["O", "O", "O", "O", "O", "O", "O", "O", "O", "Co", "Co", "Co", "Co", "Co", "Co", "Co", "Co", "Co", "O", "O", "O", "O", "O", "O", "O", "O", "O", "Zn", "Zn", "Zn", "Zn", "Zn", "Zn", "Zn", "O", "O", "O", "O", "O", "O", "O", "Zn", "Zn", "Zn", "Zn", "Zn", "Zn", "Zn", "O", "O", "O", "O", "O", "O", "O", "Zn", "Zn", "Zn", "Zn", "Zn", "Zn", "Zn", "O", "O", "O", "O", "O", "O", "O", "Zn", "Zn", "Zn", "Zn", "Zn", "Zn", "Zn", "O", "O", "O", "O", "O", "O", "O", "Zn", "Zn", "Zn", "Zn", "Zn", "Zn", "Zn", "O", "O", "O", "O", "O", "O", "O", "Zn", "Zn", "Zn", "Zn", "Zn", "Zn", "Zn", "O", "O", "O", "O", "O", "O", "O", "Zn", "Zn", "Zn", "Zn", "Zn", "Zn", "Zn", "O", "O", "O", "O", "O", "O", "O", "Zn", "Zn", "Zn", "O", "O", "O", "Zn", "Zn", "Zn", "O", "O", "O", "O", "Zn", "Zn", "Zn", "Zn", "O", "O", "O", "Zn", "O", "O", "O", "O", "Zn", "Zn", "Zn", "Co", "O", "O", "O", "O", "O", "O", "O", "O", "O", "Co", "Co", "Co", "Co", "Co", "Co", "Co", "Co", "Co", "O", "O", "O", "O", "O", "O", "O", "O", "O", "Pd", "Pd", "Pd", "Pd", "Pd", "Pd", "Pd", "Pd", "Pd", "O", "O", "O", "O", "O", "O", "O", "O", "O", "Co", "Co", "Co", "Co", "Co", "Co", "Co", "Co", "Co", "O", "O", "O", "O", "O", "O", "O", "O", "O", "Pd", "Pd", "Pd", "Pd", "Pd", "Pd", "Pd", "Pd", "Pd"], "cartesian_positions_angstrom": [[-3.801, 2.199, -14.586], [-4.308, 5.019, -14.587], [-1.613, 4.049, -14.587], [0.536, 5.94, -14.57], [3.241, 5.002, -14.57], [1.076, 3.129, -14.572], [-2.138, 6.875, -14.567], [-6.493, 3.15, -14.567], [-1.09, 1.241, -14.567], [-2.18, 2.5, -13.65], [-4.858, 3.466, -13.65], [-2.683, 5.302, -13.651], [2.701, 3.451, -13.633], [2.15, 6.248, -13.632], [0.004, 4.372, -13.633], [4.86, 5.298, -13.618], [0.524, 1.58, -13.619], [-0.529, 7.194, -13.618], [-3.241, 3.756, -12.727], [-8.098, 2.82, -12.661], [1.617, 4.69, -12.656], [-0.594, 2.813, -12.662], [-3.748, 6.519, -12.661], [-5.38, 1.935, -12.661], [3.736, 6.519, -12.657], [2.141, 1.941, -12.658], [-1.025, 5.61, -12.658], [3.253, 5.653, -10.777], [1.644, 2.788, -10.777], [-0.033, 5.614, -10.778], [-3.282, 5.644, -10.756], [-1.574, 2.842, -10.755], [-4.854, 2.765, -10.756], [-8.095, 2.815, -10.66], [-3.236, 3.75, -10.124], [3.211, 3.789, -10.12], [0.051, 3.757, -10.12], [1.602, 6.51, -10.12], [-6.449, 3.722, -10.095], [-1.606, 0.983, -10.095], [-1.656, 6.546, -10.095], [3.23, 3.758, -8.141], [0.016, 3.75, -8.141], [1.616, 6.538, -8.141], [-3.237, 3.747, -8.14], [-6.464, 3.741, -8.116], [-1.618, 0.955, -8.116], [-1.629, 6.545, -8.117], [-1.61, 2.828, -7.511], [-4.846, 2.798, -7.511], [-3.255, 5.615, -7.511], [0.002, 0.007, -7.508], [3.242, 5.622, -7.506], [-0.004, 5.616, -7.506], [1.625, 2.808, -7.506], [-4.854, 2.805, -5.532], [-3.243, 5.613, -5.532], [-1.617, 2.814, -5.532], [-0.0, 5.613, -5.528], [0.001, 0.004, -5.527], [1.621, 2.808, -5.528], [3.24, 5.615, -5.528], [-6.474, 3.742, -4.908], [3.239, 3.746, -4.905], [-3.238, 3.744, -4.907], [-1.622, 6.547, -4.908], [-1.618, 0.943, -4.908], [0.003, 3.744, -4.905], [1.619, 6.547, -4.905], [-6.478, 3.74, -2.929], [3.239, 3.74, -2.929], [-3.239, 3.74, -2.929], [-1.619, 6.545, -2.929], [-1.619, 0.935, -2.929], [0.0, 3.74, -2.929], [1.619, 6.545, -2.929], [-4.858, 2.805, -2.296], [-3.239, 5.61, -2.296], [-1.619, 2.805, -2.296], [0.0, 5.61, -2.296], [0.0, 0.0, -2.296], [1.619, 2.805, -2.296], [3.239, 5.61, -2.296], [-4.858, 2.805, -0.316], [-3.239, 5.61, -0.316], [-1.619, 2.805, -0.316], [0.0, 5.61, -0.316], [0.0, 0.0, -0.316], [1.619, 2.805, -0.316], [3.239, 5.61, -0.316], [-6.478, 3.74, 0.316], [3.239, 3.74, 0.316], [-3.239, 3.74, 0.316], [-1.619, 6.545, 0.316], [-1.619, 0.935, 0.316], [0.0, 3.74, 0.316], [1.619, 6.545, 0.316], [-6.478, 3.74, 2.296], [3.239, 3.74, 2.296], [-3.239, 3.74, 2.296], [-1.619, 6.545, 2.296], [-1.619, 0.935, 2.296], [0.0, 3.74, 2.296], [1.619, 6.545, 2.296], [-4.858, 2.805, 2.929], [-3.239, 5.61, 2.929], [-1.619, 2.805, 2.929], [0.0, 5.61, 2.929], [0.0, 0.0, 2.929], [1.619, 2.805, 2.929], [3.239, 5.61, 2.929], [-4.827, 2.814, 4.916], [-3.245, 5.569, 4.916], [-1.651, 2.821, 4.916], [-0.018, 5.623, 4.909], [-0.003, -0.004, 4.92], [1.609, 2.777, 4.909], [3.26, 5.61, 4.909], [-6.464, 3.714, 5.519], [3.234, 3.73, 5.472], [-3.241, 3.735, 5.623], [-1.648, 6.536, 5.519], [-1.612, 0.954, 5.519], [-0.005, 3.74, 5.473], [1.622, 6.54, 5.474], [-0.005, 3.741, 7.448], [1.622, 6.531, 7.45], [3.229, 3.727, 7.448], [-3.33, 5.627, 8.182], [-1.558, 2.859, 8.182], [-4.841, 2.706, 8.183], [-1.732, 6.532, 7.523], [-6.421, 3.64, 7.523], [-1.573, 1.023, 7.524], [6.474, 5.601, 8.043], [3.266, 5.611, 7.97], [-0.031, 5.625, 7.973], [1.607, 2.764, 7.97], [-3.244, 3.731, 7.715], [-0.151, 5.72, 9.932], [3.403, 5.662, 9.93], [1.582, 2.614, 9.924], [-1.757, 6.543, 10.437], [-1.56, 1.031, 10.43], [-6.422, 3.619, 10.431], [-1.623, 8.408, 10.12], [-3.24, 3.729, 10.483], [2.953, 3.844, 10.617], [1.652, 6.234, 10.616], [0.23, 3.916, 10.618], [-4.784, 2.637, 10.348], [-3.422, 5.611, 10.346], [-1.524, 2.938, 10.345], [1.61, 4.66, 11.727], [-1.621, 4.029, 13.093], [-3.798, 2.164, 13.09], [-4.324, 4.983, 13.09], [-6.481, 3.094, 13.07], [-1.084, 1.24, 13.07], [-2.179, 6.841, 13.071], [1.139, 3.197, 13.043], [0.578, 5.8, 13.043], [3.113, 4.984, 13.043], [0.537, 1.53, 13.94], [-0.566, 7.154, 13.94], [4.856, 5.297, 13.938], [-2.173, 2.477, 13.974], [-2.707, 5.281, 13.975], [-4.866, 3.417, 13.975], [2.706, 3.414, 14.04], [-0.019, 4.334, 14.04], [2.141, 6.232, 14.04], [-1.629, 8.4, 14.9], [-3.771, 6.549, 14.94], [-1.091, 5.6, 14.941], [-0.543, 2.765, 14.939], [-5.952, 4.656, 14.94], [3.774, 6.528, 14.941], [1.044, 7.471, 14.938], [-3.249, 3.725, 14.944], [1.609, 4.66, 14.988], [4.316, 3.733, 16.923], [1.608, 4.658, 16.95], [2.147, 1.85, 16.923], [-1.094, 5.595, 16.923], [-0.548, 2.778, 16.922], [6.467, 5.593, 16.906], [-3.25, 3.724, 16.924], [3.772, 6.528, 16.923], [1.056, 7.467, 16.921], [4.306, 3.723, 18.93], [1.608, 4.657, 18.946], [2.148, 1.854, 18.929], [-1.091, 5.592, 18.93], [-0.55, 2.788, 18.929], [6.466, 5.592, 18.919], [-3.25, 3.724, 18.928], [3.767, 6.526, 18.928], [1.067, 7.462, 18.928], [-2.171, 6.839, 19.874], [3.228, 4.969, 19.88], [-4.33, 4.97, 19.875], [0.527, 5.905, 19.88], [1.068, 3.099, 19.88], [-6.49, 3.099, 19.872], [-1.63, 4.035, 19.875], [-1.091, 1.229, 19.872], [-3.79, 2.164, 19.872], [-0.553, 7.154, 20.822], [4.849, 5.282, 20.822], [-2.71, 5.281, 20.823], [2.148, 6.218, 20.82], [2.688, 3.409, 20.826], [-4.87, 3.411, 20.816], [-0.013, 4.345, 20.826], [0.527, 1.538, 20.82], [-2.17, 2.474, 20.816], [2.691, 3.41, 22.832], [-0.013, 4.348, 22.832], [0.526, 1.538, 22.829], [-2.698, 5.283, 22.832], [-2.167, 2.466, 22.82], [4.844, 5.27, 22.831], [-4.864, 3.418, 22.82], [2.139, 6.218, 22.822], [-0.559, 7.16, 22.832]]}}], "notes_on_the_results": {"known_limit": "This design's search didn't favour stoichiometric faces.", "notes": ["the chemical potentials given are in the middle of the range that the two crystals allow; the search could add or remove atoms at those, as if from a reservoir, and the interface energy includes what that gained; had the two crystals been their only source, with pure elements left over, the same cells would give about 1.8 J/m², or less if those elements reacted in turn", "at hole barriers under 0.90 eV the Fermi level is inside r²SCAN's own valence band, whose holes may hold the barrier up"]}, "run_times": ["structure search with the learned potential PET-MAD, 2 runs (93 to 226 atoms): 408 to 948 s each on 16 vCPUs (AMD EPYC).", "r²SCAN relaxation in our DFT code, 2 runs (93 to 226 atoms): 119 to 377 s each on 16 vCPUs (AMD EPYC, Intel Xeon).", "r²SCAN single point in our DFT code (93 atoms): 305 s on 16 vCPUs (AMD EPYC).", "r²SCAN single point in our DFT code (226 atoms): 1,099 s on 16 vCPUs (AMD EPYC)."]}